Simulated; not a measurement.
{"formula": "Mn4SnO8", "space_group": "C2/m", "property": "band gap", "method": {"name": "HSE06, without phonons or spin–orbit coupling, but for the values that name the coupling", "program": "dft", "known_error": "In our tests on 44 magnetic insulators of 3d metals, HSE06 missed the measured gap, mostly an edge of absorption, by 0.7 eV on average, and was usually too wide."}, "notes": ["Excitations within a partly filled d shell can absorb light far below this gap.", "That is with the moments along c, and is only an estimate, since a magnet's band edges may be other states in the two methods.", "Coordinates of k are in the reciprocal axes of the conventional cell.", "The remaining notes are on the crystal's structure and ground state.", "r²SCAN+U can choose the wrong magnetic order, or give one to a crystal that really has none."], "caution": "The crystal's structure or ground state is in some doubt; see the notes after the results.", "structure": {"cell": {"a": 10.165, "b": 5.627, "c": 5.558, "beta": 91.45}, "sites": [["Mn", "4g", 0, 0.2591, 0], ["Mn", "4i", 0.283, 0, 0.443], ["Sn", "2c", 0, 0, 0.5], ["O", "4i", -0.0836, 0, 0.1664], ["O", "4i", 0.5901, 0, 0.84], ["O", "8j", 0.1425, 0.233, 0.3773]], "relaxed_in": "r²SCAN+U (U = 1.7 eV on Mn)", "starting_structure": "a calculated one from the Alexandria database"}, "values": {"band_gap_eV": 3.04, "gap_type": "direct", "valence_top_at": "zone-boundary point k = (0.5, 0.5, 0)", "conduction_bottom_at": "zone-boundary point k = (0.5, 0.5, 0)", "least_direct_gap_eV": 3.04, "band_gap_with_spin_orbit_eV": 3.04, "sizes_of_the_largest_moments_within_atomic_spheres_μB": {"Mn": 3.35}}, "ground_state": {"method": "r²SCAN+U", "program": "dft", "energy_above_hull_meV_per_atom": 92, "band_gap_eV": 1.63, "band_gap_with_spin_orbit_eV": 1.63, "magnetic_order": "antiferromagnetic"}, "notes_on_the_results": {"notes": ["Spin–orbit coupling doesn't change the gap in r²SCAN+U on this structure, and so is taken not to change HSE06's.", "The remaining notes are on the crystal's structure and ground state.", "The crystal's relaxation moved far from the starting structure.", "In its magnetic order, a distortion strains the crystal by up to 0.2%, which is averaged out in the structure that is given."]}, "run_times": {"this_property": ["HSE06 single point with band energies (13 atoms, 48 k-points, bands at 7 k-points, spin-polarised): 38 s on 16 vCPUs (AMD EPYC)."]}}